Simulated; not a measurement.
{"formula": "Dy5Au2Bi", "space_group": "I4/mcm", "property": "electric field gradients and quadrupole couplings", "method": {"name": "r²SCAN", "program": "our DFT code", "known_error": "These runs use's own PAW data, which differ from the ground state's."}, "notes": ["Spin–orbit coupling is left out, which can move the gradients at and beside Au and Bi. In our tests it moved some heavy elements' by next to nothing, and Bi's in Bi₂Se₃ by over half.", "In our tests on five metals of lanthanides with 4f in the core, each relaxed in both codes, our DFT code's and VASP's gradients at atoms other than the lanthanide and Pt differed by up to a quarter, and small ones and their asymmetries by more.", "Any hyperfine field from the 4f moments of Dy is left out.", "The remaining notes are on the crystal's structure and ground state.", "Dy is calculated as trivalent, with its 4f electrons held in the core, so their moment and levels are left out. Its PAW file is pslibrary's, regenerated with an added f projector that was set by agreement with VASP.", "The ground state's values with spin–orbit coupling are our DFT code's without it, plus the changes that VASP finds in r²SCAN, since our DFT code can't add it with our PAW files that hold 4f electrons in the core."], "caution": "Some of these results are doubtful; see the notes after them.", "values": {"sites": {"Dy1": {"Vzz_1e21_V_per_m2": null}, "Dy2": {"Vzz_1e21_V_per_m2": null}, "Au": {"Vzz_1e21_V_per_m2": -17.4, "asymmetry": 0.65, "isotope": "197Au", "quadrupole_coupling_size_MHz": 230, "highest_NQR_line_MHz": 123}, "Bi": {"Vzz_1e21_V_per_m2": -13.5, "asymmetry": 0.0, "Vzz_axis": "along c (towards a neighbouring Dy)", "isotope": "209Bi", "quadrupole_coupling_size_MHz": 138, "highest_NQR_line_MHz": 23.0}}}, "structure": {"cell": {"a": 8.094, "c": 13.047}, "sites": [["Dy", "4c", 0, 0, 0], ["Dy", "16l", 0.1541, 0.6541, 0.1399], ["Au", "8h", 0.3619, 0.8619, 0], ["Bi", "4a", 0, 0, 0.25]], "relaxed_in": "r²SCAN", "starting_structure": "a calculated one from the Materials Project"}, "ground_state": {"method": "r²SCAN", "program": "our DFT code", "energy_above_hull_meV_per_atom": null, "magnetic_order_without_4f_moments": "none"}, "notes_on_the_results": {"notes": ["The gradients are for atoms at rest. Vzz is the tensor's principal value of largest size. A coupling is the size of eQVzz/h, for the isotope's tabulated quadrupole moment Q (Stone, IAEA, INDC(NDS)-0833, 2021, and for Bi arXiv:2503.19488). A site's number counts its element's sites in the structure's order.", "In 10²¹ V/m², Vzz comes out as +18.2 (asymmetry 0.00) at Dy1 and −5.21 (asymmetry 0.23) at Dy2. That isn't given as a value, since the 4f electrons are frozen as a round shell, which leaves out their own gradient.", "By Löwdin's projections in our DFT code, Bi's p orbital along the axis of Vzz holds 1.31 electrons, and the two across it 1.29 each on average. These counts move charge from anions to cations, so they compare only between sites with like neighbours, and to about 0.03 electron. In our tests an imbalance of under 0.2 electron followed the gradient poorly.", "The gradient at Au is less sure than the known error says. Those of linear gold(I) were 11 to 38% too small, and those of square-planar gold(III) up to 1.9 mm/s off, most of all where the measured one is near zero.", "At Au, a coarser mesh of k-points may change the gradient by up to a quarter, or by 0.04 × 10²¹ V/m² where it is small.", "The remaining notes are on the crystal's structure and ground state.", "We don't give the energy above the hull, which is in doubt."]}, "run_times": {"this_property": ["Our DFT code, r²SCAN single point with electric field gradients (16 atoms, 432 k-points): 2.4 min on 4 vCPUs (Intel Xeon).", "Our DFT code, r²SCAN single point with electric field gradients on a coarser k-mesh as a check (16 atoms, 200 k-points): 91 s on 4 vCPUs (Intel Xeon).", "Our DFT code, r²SCAN single point (16 atoms, 200 k-points): 52 s on 4 vCPUs (AMD EPYC).", "Together these used 19 vCPU-minutes."]}}